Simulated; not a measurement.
{"formula": "Ba2Ag2TeSe2", "space_group": "C2/m", "property": "Bader charges", "method": {"name": "r²SCAN+rVV10, with Bader's analysis of the density", "program": "our DFT code", "known_error": "In our tests on over 100 crystals, our DFT code's and VASP's mean charges of an element differed by 0.01 e in the median, and by about 0.3 e at most, in perchlorates, where our DFT code's match a calculation with all the electrons."}, "notes": ["A Bader charge is not an oxidation state: in a salt it's usually smaller, and in an alloy it also counts how the atoms share the space.", "Our own script averages the atoms' charges, and gives any maximum of the density on a bond between two like atoms of a non-metal or metalloid to those atoms.", "The values leave out spin–orbit coupling.", "The remaining notes are on the crystal's structure and ground state.", "r²SCAN+rVV10 puts Cu's and Ag's filled d levels too high, so such a compound's gap is typically 0.6 to 1.1 eV too narrow, and can close.", "With spin–orbit coupling a gap in r²SCAN+rVV10 is usually too narrow, so it needn't be nearer the real one than the gap without."], "structure": {"cell": {"a": 15.677, "b": 4.638, "c": 6.456, "beta": 109.03}, "sites": [["Ag", "4i", 0.0894, 0, 0.6792], ["Ba", "4i", 0.3338, 0, 0.8123], ["Te", "2a", 0, 0, 0], ["Se", "4i", 0.3255, 0, 0.3102]], "relaxed_in": "r²SCAN+rVV10", "starting_structure": "a calculated one from the Alexandria database"}, "values": {"mean_charges_e": {"Ag": 0.19, "Ba": 1.42, "Te": -1.02, "Se": -1.1}, "mean_basin_volumes_Å3": {"Ag": 25.4, "Ba": 27.5, "Te": 44.7, "Se": 35.7}}, "ground_state": {"method": "r²SCAN+rVV10", "program": "our DFT code", "energy_above_hull_meV_per_atom": 108, "magnetic_order": "none"}, "run_times": {"this_property": ["Our DFT code, r²SCAN+rVV10 single point with Bader charges (7 atoms, 200 k-points): 25 s on 4 vCPUs (AMD EPYC)."]}}